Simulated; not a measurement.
{"formula": "Sr2GdUO6", "space_group": "Fm-3m", "property": "band gap", "method": {"name": "HSE06, without phonons or spin–orbit coupling", "program": "dft", "known_error": "We have no test on such magnets, and in our tests on four magnetic dioxides of actinides HSE06 missed the measured gap by 0.3 eV on average."}, "notes": ["The least direct gap is taken within one spin.", "Spin–orbit coupling, which is left out, splits a partly filled f shell, and may change this gap markedly.", "The remaining notes are on the crystal's structure and ground state.", "The ground state's moments on uranium are the spins alone, without the orbital moments that spin–orbit coupling brings. The real moments on uranium, and their order, may be quite different, or they may vanish.", "r²SCAN+U can choose the wrong magnetic order, or give one to a crystal that really has none."], "caution": "The crystal's structure or ground state is in some doubt; see the notes after the results.", "structure": {"cell": {"a": 8.719}, "sites": [["Sr", "8c", 0.25, 0.25, 0.25], ["Gd", "4a", 0, 0, 0], ["U", "4b", 0.5, 0.5, 0.5], ["O", "24e", 0.256, 0, 0]], "relaxed_in": "r²SCAN+U (U = 1 eV on uranium)", "starting_structure": "a guess, made by putting other elements into a known structure and scaling its cell"}, "values": {"band_gap_eV": 3.29, "gap_type": "indirect, but nearly direct", "valence_top_at": "W", "conduction_bottom_at": "Γ", "least_direct_gap_eV": 3.31, "least_direct_gap_at": "Γ", "band_gap_with_spin_orbit_eV": null, "sizes_of_the_largest_moments_within_atomic_spheres_μB": {"Gd": 6.83, "U": 0.86}}, "ground_state": {"method": "r²SCAN+U", "program": "dft", "energy_above_hull_meV_per_atom": 138, "band_gap_eV": 2.51, "band_gap_with_spin_orbit_eV": 2.36, "magnetic_order": "ferromagnetic", "kind_of_order_is_decided_in_this_method": false}, "notes_on_the_results": {"notes": ["Both edges belong to the majority spin.", "HSE06 with spin–orbit coupling isn't set up here for magnets. The change that the coupling makes in r²SCAN+U would leave a gap of 3.15 eV, but what it does to this partly filled shell there needn't hold in HSE06.", "The remaining notes are on the crystal's structure and ground state.", "The magnetic order is undecided, since the lowest states are too close to rank with confidence."]}, "run_times": {"this_property": ["HSE06 single point with band energies, 2 runs (10 atoms, 4×4×4 k-mesh, bands at 1 k-point, spin-polarised): 59 to 66 s each on 16 vCPUs (Intel Xeon).", "PBEsol+U single point, 2 runs (10 atoms, 16 k-points, spin-polarised): 6 to 8 s each on 4 vCPUs (Intel Xeon).", "PBEsol+U search for the lowest filling of the orbitals (10 atoms, 16 k-points, spin-polarised, light settings): 41 s on 4 vCPUs (Intel Xeon).", "Together these used 37 vCPU-minutes."]}}